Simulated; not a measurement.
{"formula": "NaCrSnSe4", "space_group": "Pm", "property": "altermagnetism and spin splitting", "method": {"name": "r²SCAN+rVV10", "program": "dft", "known_error": "Its classing of a given order agreed with a second analysis for all 137 antiferromagnets in our tests, so it is as sure as the calculated order and structure."}, "notes": ["In the calculated order, spins are parallel out to 3.78 Å, and opposed in all of the Cr–Cr pairs at 6.49 Å and in 2/3 at 7.52 Å. The real crystal's pattern can be another.", "The values leave out spin–orbit coupling.", "The remaining notes are on the crystal's structure and ground state.", "Without a U, the gap in r²SCAN+rVV10 of a compound with moments on an open d shell can be several times too narrow.", "r²SCAN+rVV10 can choose the wrong magnetic order, or give one to a crystal that really has none."], "values": {"is_altermagnet": false, "largest_spin_moment_within_a_sphere_μB": 2.91}, "structure": {"cell": {"a": 6.49, "b": 3.783, "c": 7.525, "beta": 109.3}, "sites": [["Na", "1a", 0, 0, 0], ["Cr", "1a", 0.1416, 0, 0.5118], ["Sn", "1b", 0.6443, 0.5, 0.5034], ["Se", "1a", 0.5442, 0, 0.7172], ["Se", "1a", 0.7451, 0, 0.2921], ["Se", "1b", 0.0679, 0.5, 0.7137], ["Se", "1b", 0.2156, 0.5, 0.3094]], "relaxed_in": "r²SCAN+rVV10", "starting_structure": "a calculated one, made by putting other elements into a structure from the Materials Project or the Crystallography Open Database and relaxing it with the learned potential PET-OMat"}, "ground_state": {"method": "r²SCAN+rVV10", "program": "dft", "energy_above_hull_meV_per_atom": 8, "magnetic_order": "antiferromagnetic"}, "notes_on_the_results": {"notes": ["It isn't an altermagnet, since a translation takes one spin's atoms to the other's, which makes the two spins' bands the same at every k-point. None of the orders that were searched is one."]}}